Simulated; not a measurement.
{"formula": "BiCr2IrO8", "space_group": "Cmmm", "property": "relaxed structure and formation energy", "method": {"name": "r²SCAN+U (U = 1 eV on Cr)", "program": "The DFT code, and the DFT code for spin–orbit coupling, in r²SCAN's locally collinear form", "known_error": "On oxides and halides with a U in our tests, it missed measured formation enthalpies by 0.03 eV per atom and volumes by 1% on average. Its competing phases and elements may have used any of our builds. Put on one zero, their energies agreed within 0.13 meV per atom in nine of ten, but about one magnetic run in fifty ended in another state."}, "notes": ["A learned potential took the relaxation's first steps, and DFT finished it. No distortion of lower symmetry was looked for, except any that an order of spins or orbitals brings, so the crystal may be unstable against one.", "The hull is built from a list of measured and predicted phases of these elements, in the same method. Most of those were relaxed by a learned potential and then loosely by DFT, which in a few left the potential's cell as it was.", "The energies of the metals with a U, and of O₂, F₂ and Cl₂, each have a shift that is fitted to measured formation enthalpies.", "The states at the Fermi level are averaged over about 0.1 eV.", "A label such as O1 counts that element's sites, in the structure's order.", "The formation energy is relative to rhombohedral Bi, Cr's fitted energy, fcc Ir and O₂'s fitted energy.", "Our list of phases has no other structure of this formula, so none was compared.", "The magnetic orders were compared without spin–orbit coupling, which is strong on Ir, and can change which is lowest.", "r²SCAN+U can choose the wrong magnetic order, or give one to a crystal that really has none."], "caution": "Some of these results are doubtful; see the notes after them.", "values": {"formation_energy_eV_per_atom": -1.585, "energy_above_hull_meV_per_atom": 60, "band_gap_eV": 0.0, "states_at_fermi_level_per_eV_per_atom": 0.11, "unenhanced_sommerfeld_coefficient_mJ_per_K2_per_mol_of_atoms": 0.27, "density_g_per_cm3": 7.96, "volume_Å3_per_atom": 11.01, "magnetic_order": "ferrimagnetic", "kind_of_order_is_decided_in_this_method": true, "net_moment_μB_per_formula_unit": 4.0, "formation_energy_with_spin_orbit_eV_per_atom": -1.554, "band_gap_with_spin_orbit_eV": 0.0, "states_at_fermi_level_with_spin_orbit_per_eV_per_atom": 0.07, "dimensions_of_bonding": 3, "is_polar": false, "nearest_neighbours_Å": {"Cr–O": 1.95, "Ir–O": 1.95, "Bi–O": 2.07}, "neighbours": {"Bi": "6 O (2 at 2.07 and 4 at 2.13 Å) [BiO₆ octahedron, angles 75 to 105°]", "Cr": "6 O (2 at 1.95, 2 at 1.98 and 2 at 2.00 Å) [CrO₆ octahedron, angles 71 to 105°]", "Ir": "6 O at 1.95 Å [IrO₆ octahedron, angles 83 to 97°]", "O1": "2 Cr at 2.00 Å and 1 Bi at 2.07 Å", "O2": "1 Ir at 1.95 Å and 2 Cr at 1.98 Å", "O3": "1 Ir at 1.95 Å, 1 Cr at 1.95 Å and 1 Bi at 2.13 Å"}, "shortest_distances_of_other_pairs_Å": {"Cr–Cr": 3.04, "Bi–Ir": 3.15, "Cr–Ir": 3.57, "Bi–Cr": 3.61}, "lowest_mixture_of_other_formulas": [{"formula": "CrIrO4", "space_group": "Cmmm", "share_of_atoms": 0.5, "formation_energy_eV_per_atom": -1.591, "structure_is_from": "the Materials Project"}, {"formula": "Bi6Cr2O15", "space_group": "Ccc2", "share_of_atoms": 0.287, "formation_energy_eV_per_atom": -1.566, "structure_is_from": "the Materials Project"}, {"formula": "CrO2", "space_group": "P4_2/mnm", "share_of_atoms": 0.125, "formation_energy_eV_per_atom": -2.077, "structure_is_from": "the Materials Project"}, {"formula": "Bi2Cr4O15", "space_group": "P-1", "share_of_atoms": 0.087, "formation_energy_eV_per_atom": -1.592}], "energy_above_that_mixture_meV_per_atom": 60}, "structure": {"cell": {"a": 6.453, "b": 6.505, "c": 6.296}, "sites": [["Bi", "2a", 0, 0, 0], ["Cr", "4l", 0, 0.5, 0.2588], ["Ir", "2d", 0, 0, 0.5], ["O", "4g", 0.321, 0, 0], ["O", "4h", 0.3024, 0, 0.5], ["O", "8n", 0, 0.1996, 0.268]], "relaxed_in": "r²SCAN+U (U = 1 eV on Cr)", "before_relaxation": {"source": "a calculated one from the Alexandria database", "space_group": "Cmmm", "cell": {"a": 6.555, "b": 6.637, "c": 6.41}, "sites": [["Bi", "2a", 0, 0, 0], ["Cr", "4l", 0, 0.5, 0.2582], ["Ir", "2d", 0, 0, 0.5], ["O", "4g", 0.3226, 0, 0], ["O", "4h", 0.3001, 0, 0.5], ["O", "8n", 0, 0.1981, 0.2715]]}}, "notes_on_the_results": {"notes": ["The values with spin–orbit coupling rest on a further run, with no atom moved and the spins started along c. All the others leave it out. In our tests on four compounds of Pb, formation energies lay 0.12 eV per atom below measured enthalpies on average without the coupling, and 0.03 below with it. The states vary steeply with energy near the Fermi level, so their average can be far from the density at that level itself.", "Through its 6 O, Bi shares edges with 2 Ir, and corners with 8 Cr. Through its 6 O, Cr shares edges with 2 Cr, and corners with 4 Bi and 4 Ir. Through its 6 O, Ir shares edges with 2 Bi, and corners with 8 Cr.", "Occupations of the d shells' natural orbitals, out of 1 for each spin, with U = 1 eV on Cr: Cr, majority 0.97, 0.95, 0.91, 0.32 × 2 and minority 0.25, 0.24, 0.11, 0.10, 0.07.", "The electrons with a U may settle in several states, and this is the lowest that a search found in this cell.", "It has no gap, as the valence and conduction bands overlap, by at least 0.25 eV.", "With spin–orbit coupling it has no gap, as the valence and conduction bands, of both spins together, overlap by at least 0.02 eV. Without it there is none, as they overlap by at least 0.21 eV. The two overlaps come from different k-points, so a change in them needn't all be the coupling's.", "The crystal comes out as a metal with its U, which suits insulators: a U favours moments, and an order of charges or orbitals that would open a gap can be missed.", "That build's U acts on slightly different orbitals, and its runs started from the ground state's moments, but not from its filling of the orbitals. Of the runs with and without the coupling, the DFT code warned, as it usually does for a metal with a U, that a state with another order of spins, orbitals or charges may be lower and have a gap.", "With spin–orbit coupling, Ir's spin density can point many ways within each atom, and r²SCAN has no unique form for that. The run with it takes the locally collinear form, which follows the spin's direction at each point. The gap and Ir's spin can depend strongly on that choice, and on the code. The projected form, which is the DFT code's default and takes only the spin along one axis, tends to give narrower gaps, and the multicollinear form wider ones. None is known to be the most accurate. We haven't tested this form's energies or densities of states against another code."]}, "run_times": {"relaxation_and_ground_state": ["The learned potential PET-OMat, first guess at the structure, which DFT may not use (12 atoms): 10 s on 4 vCPUs (AMD EPYC).", "r²SCAN+U single point (12 atoms, 72 k-points, spin-polarised): 1.8 min on 4 vCPUs (AMD EPYC).", "r²SCAN+U single point (24 atoms, 96 k-points, spin-polarised, light settings): 15 s on 16 vCPUs (AMD EPYC).", "r²SCAN+U search for the lowest filling of the orbitals, 2 runs (12 atoms, 32 k-points, spin-polarised, light settings): 10 to 11 s each on 4 vCPUs (AMD EPYC).", "r²SCAN+U single point, 11 runs (12 atoms): from 8 s (32 k-points, spin-polarised, light settings) to 24 s (648 k-points) on 4 vCPUs (AMD EPYC), summing to 2.6 min.", "r²SCAN+U single point, 12 runs (spin-polarised): from 9 s (24 atoms, 75 k-points, light settings) to 26 s (24 atoms, 324 k-points) on 16 vCPUs (AMD EPYC), summing to 2.9 min.", "r²SCAN+U relaxation, 3 runs: from 17 s (12 atoms, 256 k-points, 9 steps) to 42 s (24 atoms, 324 k-points, spin-polarised, 5 steps) on 16 vCPUs (AMD EPYC), summing to 81 s.", "r²SCAN+U single point with band energies, 5 runs (12 atoms, 648 k-points, spin-polarised): from 12 s (bands at 36 k-points) to 43 s (bands at 887 k-points) on 16 vCPUs (AMD EPYC), summing to 1.7 min.", "r²SCAN+U single point with band energies (12 atoms, 245 k-points, bands at 16 k-points, with the density of states on a finer mesh, spin-polarised): 8.4 min on 4 vCPUs (Intel Xeon).", "r²SCAN+U+SOC single point with band energies (12 atoms, 245 k-points, bands at 16 k-points, with a search for the band edges over many further k-points, with the density of states on a finer mesh): 29 min on 4 vCPUs (Intel Xeon).", "Together these used 4.5 vCPU-hours."]}}